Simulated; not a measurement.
{"step": "CH2NH* → CHNH* + H*", "face": "β-Mo₂N(001)", "about": "Part of a network of reactions for the thermal atomic layer deposition of Mo2N on itself. The slab was cut from the crystal at rev-vdW-DF2's lattice (a = 4.244, c = 7.987 Å), and is 10.3 Å thick, with its lowest 67% of atoms held and Mo and N outermost. In rev-vdW-DF2 it had the lowest surface energy of 12 endings with the film's own formula, of 8 low-index faces that aren't polar, each in its smallest cell. In rev-vdW-DF2's tests of this slab with Cl, CO and an adatom, a finer k-mesh than the energies' moved an energy of adsorption by up to 0.03 eV (1.3%), a wider cell (where the site was the same) by 0.01 eV (0.4%), and more held layers by 0.01 eV (0.6%), where the percentages are of those energies' mean size. In rev-vdW-DF2 3.5% of the bulk crystal's phonon modes are imaginary, down to 125i cm⁻¹, so it may distort, though this slab didn't. By that functional's static energies this ending would take up more N wherever the film is stable, so a lone fragment here binds to a face that would probably be partly covered. Vibrations are taken on a rigid slab, so by the reduced mass the stretch of a bond to one of its N, other than H's, can be a quarter or more too low. The film is taken to be this form of the crystal, though it may grow in another, or be amorphous.", "method": "Plane-wave PAW DFT in our DFT code. rev-vdW-DF2 made the structures and vibrations, from starts that learned potentials proposed, and r²SCAN+rVV10, optB88-vdW and RPBE are single points on those structures. optB88-vdW is close kin to rev-vdW-DF2, so their agreement shows little, and RPBE has no dispersion, so it binds large fragments too weakly. A star marks what is adsorbed. Each fragment is alone in its cell on a clean face, where a film that grows is crowded and rough. Energies are electronic, with no zero-point energy unless they say so. The slab is Mo72N36, with its lowest 72 atoms held, in a cell of 1.08 nm² by 27.5 Å, with a dipole correction. Its k-mesh is 2×2 shifted for structures and 3×3 shifted for energies, which are extrapolated from a Gaussian smearing of 0.2 eV. Each energy had a search for lower electronic states. rev-vdW-DF2's also tested for a magnet, and the other methods have spin only where it found one. Wavenumbers are with the slab held still, so by the reduced mass the stretch of a bond to one of its atoms is too low, by up to about half where that atom is much the lighter. Reactants and products are each at their lowest found, and apart, from runs that aren't among those timed here. Free molecules and solids were relaxed in rev-vdW-DF2 too, in cells and meshes of their own, and each method has one cutoff for them and the slab. Atoms count as bonded within 1.22 times the sum of their covalent radii plus 0.1 Å, and hollows of different stacking aren't told apart.", "search": "The learned potential PET-MAD began 18 scans and 40 guesses with the bonds half made, and refined the lowest, which it also tried at 24 other places. Another learned potential climbed from 32 copies of the lowest tops. DFT tried 2 of the lowest paths, and a lower one may exist. Moves between sites and conformers are taken to be faster than the step. One calculator jumped between all these structures, which is the likely cause of any warning on its trajectory's energy.", "known_errors": ["Against 15 barriers of small molecules on Ru, Rh, Ir and NiAl, derived from measurements (three are those of functionals that match molecular beams, one of them RPBE), the mean absolute error was 0.41 eV (46% of the mean size) in rev-vdW-DF2, 0.50 (55%) in r²SCAN+rVV10, 0.35 (39%) in optB88-vdW and 0.16 (18%) in RPBE. On average rev-vdW-DF2 put the 7 from the gas 0.56 eV (77%) too low, the 5 splittings on the surface 0.29 eV (31%) too low and the 3 recombinations 0.28 eV (22%) too high. In rev-vdW-DF2, 29 differences between them of over 0.2 eV (0.87 on average) were 58% off, and 86% had the right sign. So rev-vdW-DF2 missed our pass mark (0.2 eV and 25%, with differences under 50% off and 85% right in sign). RPBE met it. Trends between faces are barely tested. No measured case had a halogen, a precursor or a large ligand, or was on Mo or a silicide.", "A random 162 steps were searched again on PET-MAD alone, about three times as hard and from another seed. In rev-vdW-DF2 its top was over 0.1 eV lower (about 14% of a typical barrier) in 24, and that much higher in 11. Only 10 of the lower ones were converged saddles that lead to the products, and those were at most 0.5 eV lower.", "As a test of the program alone, VASP made r²SCAN+rVV10 single points on the same structures for 1099 steps of smaller fragments without spin. Its barriers differed from our DFT code's by a mean 0.004 eV (0.6% of their mean size), and by at most 0.03."], "outcome": "The top is a saddle that was converged on DFT's forces, with a negative curvature along its mode. DFT relaxations from its two sides gave the structures before and after it. Those could stop at 0.05 eV/Å, so either may be a shelf and no true minimum.", "top_above_the_reactants_eV": {"rev-vdW-DF2": 0.4, "r²SCAN+rVV10": 0.43, "optB88-vdW": 0.41, "RPBE": 0.42, "range": "0.03 eV, 7% of their mean size (0.03 eV without RPBE)"}, "top_above_the_free_molecule_eV": {"rev-vdW-DF2": -2.13, "r²SCAN+rVV10": -2.28, "optB88-vdW": -2.03, "RPBE": -1.07, "range": "1.21 eV, 64% of their mean size (0.25 eV without RPBE)", "signs": "agree"}, "reaction_energy_eV": {"rev-vdW-DF2": -0.03, "r²SCAN+rVV10": 0.03, "optB88-vdW": 0.03, "RPBE": 0.04, "range": "0.07 eV, of values near zero (0.06 eV without RPBE)", "signs": "too near zero to tell"}, "rates": {"about": "By transition-state theory, at kT/h over the highest in free energy of the top and the two sides, with no tunnelling, diffusion or count of equivalent paths. Where two fragments meet, a constant is per site, and is to be multiplied by both coverages. The adsorbate's atoms vibrate harmonically on a rigid slab, with imaginary modes and those under 50 cm⁻¹ raised to that, which understates the entropy of what is loosely bound.", "°C": [200, 300, 400], "forward": {"rev-vdW-DF2_zero_point_change_to_the_top_eV": -0.1, "rev-vdW-DF2_prefactor_over_the_top_at_300_°C_per_s": "8.3e+12", "log10_rate_constant_per_s": {"rev-vdW-DF2": [9.7, 10.3, 10.8], "r²SCAN+rVV10": [9.4, 10.1, 10.6], "optB88-vdW": [9.6, 10.2, 10.6], "RPBE": [9.5, 10.2, 10.6], "range": [0.3, 0.2, 0.2], "range_without_RPBE": [0.3, 0.2, 0.2]}}, "backward": {"rev-vdW-DF2_zero_point_change_to_the_top_eV": 0.06, "rev-vdW-DF2_prefactor_over_the_top_at_300_°C_per_s": "6.2e+12", "log10_rate_constant_per_s": {"rev-vdW-DF2": [7.6, 8.5, 9.1], "r²SCAN+rVV10": [7.9, 8.7, 9.3], "optB88-vdW": [8.0, 8.8, 9.4], "RPBE": [8.1, 9.0, 9.5], "range": [0.5, 0.5, 0.4], "range_without_RPBE": [0.4, 0.3, 0.3]}}, "from_the_gas": {"about": "Of an ideal gas that is trapped at every collision, and then either leaves or takes this step, on 15 sites a nm².", "collisions_per_site_and_s_at_10_Pa": [15000.0, 14000.0, 13000.0], "log10_chance_per_collision": {"rev-vdW-DF2": [0.0, 0.0, 0.0], "r²SCAN+rVV10": [0.0, 0.0, 0.0], "optB88-vdW": [0.0, 0.0, 0.0], "RPBE": [0.0, 0.0, 0.0], "range": [0.0, 0.0, 0.0], "range_without_RPBE": [0.0, 0.0, 0.0]}}}, "in_rev-vdW-DF2": {"apart": {"CH2NH*": "C to 2 Mo; H to 1 Mo; N to 2 Mo", "CHNH*": "C to 2 Mo; N to 2 Mo", "H*": "H to 4 Mo"}, "along_the_path": {"before": {"eV_against_the_top_on_the_structures_mesh": -0.4, "parting_C1–H2_Å": 1.16, "bonded": "C to 2 Mo; H to 1 Mo; N to 2 Mo"}, "top": {"eV_against_the_top_on_the_structures_mesh": 0.0, "parting_C1–H2_Å": 1.75, "bonded": "C to 2 Mo; H to 1 Mo; N to 2 Mo"}, "after": {"eV_against_the_top_on_the_structures_mesh": -0.13, "parting_C1–H2_Å": 2.54, "bonded": "C to 2 Mo; H to 1 Mo; N to 2 Mo"}}, "at_the_top": {"bonds_to_the_slab_Å": {"C1–Mo(s)": [2.16, 2.37], "H2–Mo(s)": [1.75], "N4–Mo(s)": [2.18, 2.21]}, "own_bonds_Å": {"C1–H3": 1.1, "C1–N4": 1.41, "N4–H5": 1.03}, "bader_charge_e": -1.01, "bader_charges_e": {"C1": -0.02, "H2": -0.21, "H3": 0.03, "N4": -1.17, "H5": 0.36}, "work_function_eV": {"clean": 4.15, "with_it": 3.94}, "d_band_centre_of_the_bonded_atoms_when_clean_eV": -0.3, "largest_move_of_a_slab_atom_Å": 0.13, "wavenumbers_cm-1": "639i 257 298 381 430 447 660 716 878 1059 1113 1254 1719 2911 3343", "structure_Å": "C1 0.00 0.00 1.29; H2 -0.87 -1.51 1.47; H3 -0.44 0.18 2.28; N4 1.41 -0.10 1.29; H5 1.86 -0.12 2.21; Mo(s) -0.87 -1.55 -0.27; Mo(s) -0.84 1.30 -0.22; Mo(s) 2.05 1.28 -0.30; Mo(s) 2.04 -1.54 -0.23"}}, "notes": ["No barrier was sought between the gas and its adsorbed state."], "run_times": ["a search for a fragment's poses with the learned potential PET-MAD (113 atoms): 271 s on 16 vCPUs (AMD EPYC).", "a search for a step's saddles with the learned potential PET-MAD (113 atoms): 477 s on 16 vCPUs (Intel Xeon).", "rev-vdW-DF2 search for a saddle and its ends in our DFT code, with the learned potential PET-MAD choosing the steps (113 atoms): 902 s on 16 vCPUs (Intel Xeon).", "rev-vdW-DF2 relaxation of a slab in our DFT code (108 atoms): 56 s on 16 vCPUs (AMD EPYC).", "rev-vdW-DF2 single point on a slab in our DFT code, with a search for lower electronic states, 3 runs (108 to 113 atoms): 31 to 1,487 s each on 16 vCPUs (AMD EPYC, Intel Xeon).", "r²SCAN+rVV10 single point on a slab in our DFT code, with a search for lower electronic states, 2 runs (108 to 113 atoms): 227 to 263 s each on 16 vCPUs (AMD EPYC).", "optB88-vdW single point on a slab in our DFT code, with a search for lower electronic states, 2 runs (108 to 113 atoms): 95 to 102 s each on 16 vCPUs (AMD EPYC, Intel Xeon).", "RPBE single point on a slab in our DFT code, with a search for lower electronic states, 2 runs (108 to 113 atoms): 122 to 174 s each on 16 vCPUs (Intel Xeon).", "searches for saddles and their ends with a learned potential, and not DFT (113 atoms): 26 s on one shared H100.", "rev-vdW-DF2 force constants of an adsorbate by finite differences in our DFT code (113 atoms): 738 s on 16 vCPUs (AMD EPYC)."]}